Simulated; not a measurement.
{"formula": "C3H4BN2Cl3", "space_group": "P-1", "property": "Bader charges", "method": {"name": "r²SCAN+rVV10, with Bader's analysis of the density", "program": "our DFT code", "known_error": "In our tests on over 100 crystals, our DFT code's and VASP's mean charges of an element differed by 0.01 e in the median, and by about 0.3 e at most, in perchlorates, where our DFT code's match a calculation with all the electrons."}, "notes": ["Sites are numbered by element in the order of the structure's list, and are given only where an element's atoms differ by 0.05 e or more.", "A Bader charge is not an oxidation state: in a salt it's usually smaller, and in an alloy it also counts how the atoms share the space.", "Our own script averages the atoms' charges, and gives any maximum of the density on a bond between two like atoms of a non-metal or metalloid to those atoms.", "The remaining notes are on the crystal's structure and ground state.", "In a crystal of molecules, the gap in r²SCAN+rVV10 was typically 35 to 45% narrower than by G₀W₀ in our tests."], "values": {"mean_charges_e": {"C": 0.64, "H": 0.25, "B": 2.13, "N": -1.45, "Cl": -0.72}, "charges_of_unlike_sites_e": {"C1": 0.4, "C2": 0.42, "C3": 1.11, "H1": 0.14, "H2": 0.51, "H3": 0.16, "H4": 0.2, "N1": -1.34, "N2": -1.56}, "mean_basin_volumes_Å3": {"C": 10.1, "H": 4.8, "B": 2.2, "N": 13.0, "Cl": 30.5}}, "structure": {"cell": {"a": 5.986, "b": 7.166, "c": 8.467, "alpha": 84.48, "beta": 80.77, "gamma": 71.25}, "sites": [["C", "2i", 0.0252, 0.1388, 0.3188], ["C", "2i", 0.0538, 0.6624, 0.6693], ["C", "2i", 0.3006, 0.74, 0.7969], ["H", "2i", 0.0198, 0.4324, 0.382], ["H", "2i", 0.1263, 0.0414, 0.7898], ["H", "2i", 0.1768, 0.0269, 0.3588], ["H", "2i", 0.4476, 0.7313, 0.8589], ["B", "2i", 0.402, 0.3688, 0.7608], ["N", "2i", 0.1318, 0.9051, 0.7619], ["N", "2i", 0.2573, 0.5884, 0.7419], ["Cl", "2i", 0.2551, 0.251, 0.9363], ["Cl", "2i", 0.2942, 0.6513, 0.2042], ["Cl", "2i", 0.4097, 0.2437, 0.5769]], "relaxed_in": "r²SCAN+rVV10", "starting_structure": "a measured one from the Crystallography Open Database"}, "ground_state": {"method": "r²SCAN+rVV10", "program": "our DFT code", "energy_above_hull_meV_per_atom": 143, "magnetic_order": "none"}, "run_times": {"this_property": ["Our DFT code, r²SCAN+rVV10 single point with Bader charges (26 atoms, 140 k-points): 21 s on 16 vCPUs (AMD EPYC)."]}}